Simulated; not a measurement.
{"formula": "CuWO4", "space_group": "P-1", "property": "Bader charges", "method": {"name": "r²SCAN, with Bader's analysis of the density", "program": "our DFT code", "known_error": "In our tests on over 100 crystals, our DFT code's and VASP's mean charges of an element differed by 0.01 e in the median, and by about 0.3 e at most, in perchlorates, where our DFT code's match a calculation with all the electrons."}, "notes": ["Sites are numbered by element in the order of the structure's list, and are given only where an element's atoms differ by 0.05 e or more.", "A Bader charge is not an oxidation state: in a salt it's usually smaller, and in an alloy it also counts how the atoms share the space.", "Our own script averages the atoms' charges, and gives any maximum of the density on a bond between two like atoms of a non-metal or metalloid to those atoms.", "The values leave out spin–orbit coupling.", "The remaining notes are on the crystal's structure and ground state.", "r²SCAN can choose the wrong magnetic order, or give one to a crystal that really has none."], "caution": "The crystal's structure or ground state is in some doubt; see the notes after the results.", "values": {"mean_charges_e": {"Cu": 1.31, "W": 3.09, "O": -1.1}, "charges_of_unlike_sites_e": {"O1": -1.1, "O2": -1.04, "O3": -1.09, "O4": -1.17}, "mean_basin_volumes_Å3": {"Cu": 9.2, "W": 9.0, "O": 12.1}}, "structure": {"cell": {"a": 4.721, "b": 4.873, "c": 5.872, "alpha": 87.89, "beta": 82.12, "gamma": 87.03}, "sites": [["Cu", "2i", 0.0066, 0.2471, 0.3448], ["W", "2i", 0.4779, 0.2551, 0.8278], ["O", "2i", 0.2348, 0.9038, 0.3806], ["O", "2i", 0.249, 0.4298, 0.6492], ["O", "2i", 0.2836, 0.9482, 0.9104], ["O", "2i", 0.2852, 0.4295, 0.1202]], "relaxed_in": "r²SCAN", "starting_structure": "a measured one from the Crystallography Open Database"}, "ground_state": {"method": "r²SCAN", "program": "our DFT code", "energy_above_hull_meV_per_atom": 4, "magnetic_order": "antiferromagnetic"}, "notes_on_the_results": {"notes": ["The remaining notes are on the crystal's structure and ground state.", "Without a U, the gap in r²SCAN of a compound with moments on an open d shell can be several times too narrow."]}, "run_times": {"this_property": ["Our DFT code, r²SCAN single point with Bader charges (24 atoms, 160 k-points, spin-polarised): 24 s on 16 vCPUs (AMD EPYC)."]}}